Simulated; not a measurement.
{"formula": "NbIr", "space_group": "P4/mmm", "property": "relaxed structure and ground state", "method": {"name": "r²SCANh", "program": "dft", "in_general": "The crystal is relaxed with density functional theory in a plane-wave PAW code, using r²SCANh, a hybrid of r²SCAN with a tenth of exact exchange, with spin. DFT starts from a learned potential's guess (PET-MAD or PET-OMat) where that lies near the starting structure, and from the starting structure too where the guess goes far. A few collinear magnetic orders are tried wherever a moment survives, and the relaxation keeps the starting symmetry unless such an order lowers it. All this is at 0 K, for perfectly ordered crystals, without zero-point energy, spin–orbit coupling, a Hubbard U or long-range dispersion forces. Here r²SCAN relaxes each crystal first and searches its magnetic orders. r²SCANh then relaxes it again on a coarser k-mesh, and its energy is corrected to the usual mesh by the change that r²SCAN shows between the two. That leaves an error of about 2 meV per atom in an insulator, and up to 20 in a metal. Where both functionals give a crystal no moments and a gap of over 0.15 eV, and r²SCAN shows that the coarser mesh displaces its structure, that is corrected in the same way."}, "notes": ["r²SCANh began from r²SCAN's result, and ran on a coarser k-mesh. Its energy is corrected to the usual mesh by the change that r²SCAN shows between the two, which in a metal leaves it uncertain by 5 to 20 meV per atom."], "structure": {"cell": {"a": 2.852, "c": 3.865}, "sites": [["Nb", "1a", 0, 0, 0], ["Ir", "1d", 0.5, 0.5, 0.5]], "relaxed_in": "r²SCANh", "starting_structure": "a measured one from the Crystallography Open Database", "before_relaxation": {"space_group": "P4/mmm", "cell": {"a": 2.848, "c": 3.863}, "sites": [["Nb", "1a", 0, 0, 0], ["Ir", "1d", 0.5, 0.5, 0.5]]}}, "values": {"volume_Å3_per_atom": 15.71, "density_g_per_cm3": 15.07, "formation_energy_eV_per_atom": -0.64, "band_gap_eV": 0.0, "magnetic_order": "none"}, "measured": ["Measured at an unlisted temperature: a = 2.848 Å and c = 3.863 Å (Giessen and Grant, Acta Crystallographica, 1964; COD 2310164). The relaxed volume is 0.3% larger."], "notes_on_the_results": {"notes": ["Relaxed NbIr: space group P4/mmm, 2 atoms in the primitive cell, 15.71 Å³ per atom, 15.07 g/cm³", "Neighbours: Nb has 8 Ir at 2.79 Å and 4 Nb at 2.85 Å [cuboctahedron]. Ir has 8 Nb at 2.79 Å and 4 Ir at 2.85 Å [cuboctahedron].", "Formation energy: −0.640 eV per atom, from bcc Nb (space group Im-3m) and fcc Ir (space group Fm-3m).", "Magnetism: no moments. No lower state with moments came from a search in r²SCAN, or from a start with high spins in r²SCANh.", "r²SCAN had relaxed the crystal to 15.84 Å³ per atom.", "Band gap (r²SCANh): none, so it is a metal."]}, "run_times": {"this_calculation": ["r²SCAN single point, 12 runs: from 4 s (2 atoms, 256 k-points, spin-polarised) to 14 s (2 atoms, 6,760 k-points) on 4 vCPUs (Intel Xeon), summing to 1.8 min.", "r²SCAN relaxation, 3 runs (2 atoms): from 12 s (2,592 k-points, spin-polarised, 6 steps) to 23 s (6,760 k-points, 5 steps) on 4 vCPUs (Intel Xeon), summing to 51 s.", "r²SCANh single point, 3 runs (2 atoms, 1,372 k-points): from 37 s to 65 s (spin-polarised) on 16 vCPUs, summing to 2.6 min.", "r²SCANh relaxation (2 atoms, 1,372 k-points, 6 steps): 3.1 min on 16 vCPUs (AMD EPYC).", "Together these used 1.7 vCPU-hours."]}}